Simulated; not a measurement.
{"material": "Al₃Sc(111) on Al-ended Nb₂AlC(0001) (211 MAX structure)", "family": "metal films on conducting carbides and nitrides", "design": {"metal": "Al3Sc(111)", "substrate": "Nb2AlC(0001):Al"}, "interface": "Al₃Sc(111) on Al-ended Nb₂AlC(0001) (211 MAX structure)", "metal_structure": "L1₂", "model": "A clean film on a clean face, at 0 K. It is strained to a common cell with at least six of its atoms to a layer, and never to a smaller one or a multiple of that, even where the two lattices match, so it usually meets the face at many different sites. The work of adhesion is the work to part them, or twice the metal's surface energy if that is less. The contact angle follows from it by the Young–Dupré equation.", "method": "r²SCAN+rVV10 with PAW at 450 eV, in the DFT code. The learned potential PET-MAD searched for the face's reconstruction and the film's placing, and DFT relaxed the lowest that it found, with the ceramic's lower half held and the film's outer layers rigid. There is no dipole correction. Each material's crystal and surface energy, and an insulator's band edges, were calculated once beforehand, and aren't among this design's timed runs.", "check_against_measurements": {"summary": "The work of adhesion was compared with published wetting, mostly read at second hand (Samsonov 1980, Xiao 1996, Nicholas 1998, Frage 2002, and others). Nearly all is of liquid drops, whose works were divided by 0.78, the median ratio of the liquids' measured tensions to the calculated surface energies. Only six pairs on these crystals were scored, too few for a verdict. Changes between Ag, Cu, Co and Ni on TiN were 0.89 J/m² off, against 1.68 for predicting none. The one change of substrate was 2.7 J/m² off, against a single doubtful angle for Co on ZrN, so the least change is supported only for a change of metal. On TiN and TiC, Ag, Cu, Co and Sn came out 0.5 to 1.2 J/m² too high. Pairs that reacted in the laboratory or were disputed were left out, though some are allowed here, such as Co on TiC. The angle was not scored, and the height is unchecked. Those six are all on the rock salt structure. Two that were found later, Cu on Mo₂C and Ag on Ti₂SnC, were missed by 0.1 and 0.2 J/m². The second was calculated to wet fully, so its value is just twice silver's surface energy. The other structures are unchecked, as are films of Sb, Bi and compounds.", "properties": {"work of adhesion": {"bar": "missed, with an error in a change of 1.30 J/m² where at most 0.45 was allowed, on 4 independent changes where 8 were needed", "least_change_taken_as_resolved": "1.5 J/m²"}}}, "known_limit": "The work to part is the strained film's, while the metal's surface energy is the unstrained one. The contact angle, the cap on the work of adhesion and any interface energy therefore mix the two, and may be biased where the strain changes the film's area by over 5%, as it does in this cell. The size of that bias wasn't calculated.", "warnings": ["This face's ending names its highest atoms, or an ionic crystal's highest cation, which needn't make up its whole outer plane.", "The film is perfectly ordered, and none of its elements is let gather at a face. Its contact angle is only formal."], "work_of_adhesion_J_per_m2": 2.59, "work_to_part_J_per_m2": 2.59, "work_to_part_before_sides_relax_J_per_m2": 2.75, "work_to_part_by_PET_MAD_J_per_m2": 2.15, "given_back_as_sides_relax_J_per_m2": {"film": 0.09, "ceramic": 0.07}, "contact_angle_degrees": 44, "metal_surface_energy_J_per_m2": 1.5, "ceramic_surface_energy_mean_of_both_faces_J_per_m2": 2.66, "first_layer_above_highest_ceramic_atom_angstrom": 2.4, "first_layer_to_nearest_ceramic_atom": {"Al–Nb": {"least_angstrom": 4.55, "mean_angstrom": 4.76, "film_atoms": 12, "film_atoms_near_the_least": 9, "near_means_within_angstrom": 0.35}, "Al–C": {"least_angstrom": 5.9, "mean_angstrom": 5.97, "film_atoms": 12, "film_atoms_near_the_least": 12, "near_means_within_angstrom": 0.35}, "Al–Al": {"least_angstrom": 2.63, "mean_angstrom": 2.73, "film_atoms": 12, "film_atoms_near_the_least": 12, "near_means_within_angstrom": 0.35}, "Sc–Nb": {"least_angstrom": 4.78, "mean_angstrom": 4.85, "film_atoms": 4, "film_atoms_near_the_least": 4, "near_means_within_angstrom": 0.35}, "Sc–C": {"least_angstrom": 5.97, "mean_angstrom": 6.12, "film_atoms": 4, "film_atoms_near_the_least": 4, "near_means_within_angstrom": 0.35}, "Sc–Al": {"least_angstrom": 2.83, "mean_angstrom": 2.89, "film_atoms": 4, "film_atoms_near_the_least": 4, "near_means_within_angstrom": 0.35}}, "in_the_top_angstrom_of_a_cell_of_the_bare_face": "1 Al", "area_angstrom2": 108.1, "film_principal_strains": [-0.0316, -0.0316], "angle_as_laid_between_film_shortest_in_plane_bond_and_face_shortest_repeat_degrees": 13.9, "k_mesh": [3, 3, 1], "crystals": ["Nb₂AlC is indexed in P63/mmc, with a = 3.099 Å, c = 13.924 Å, as DFT relaxed it. It started from the Materials Project's entry mp-996162, which PET-MAD relaxed first.", "Al₃Sc is indexed in Pm-3m, with a = 4.079 Å, as DFT relaxed it. It started from the Materials Project's entry mp-2121, which PET-MAD relaxed first."], "structure_relaxed_by_PET_MAD": {"cell_angstrom": [[-10.846, 2.684, 0.0], [3.099, -10.735, 0.0], [0.0, 0.0, 32.24]], "elements": ["Nb", "Nb", "Nb", "Nb", "Nb", "Nb", "Nb", "Nb", "Nb", "Nb", "Nb", "Nb", "Nb", "C", "C", "C", "C", "C", "C", "C", "C", "C", "C", "C", "C", "C", "Nb", "Nb", "Nb", "Nb", "Nb", "Nb", "Nb", "Nb", "Nb", "Nb", "Nb", "Nb", "Nb", "Al", "Al", "Al", "Al", "Al", "Al", "Al", "Al", "Al", "Al", "Al", "Al", "Al", "Nb", "Nb", "Nb", "Nb", "Nb", "Nb", "Nb", "Nb", "Nb", "Nb", "Nb", "Nb", "Nb", "C", "C", "C", "C", "C", "C", "C", "C", "C", "C", "C", "C", "C", "Nb", "Nb", "Nb", "Nb", "Nb", "Nb", "Nb", "Nb", "Nb", "Nb", "Nb", "Nb", "Nb", "Al", "Al", "Al", "Al", "Al", "Al", "Al", "Al", "Al", "Al", "Al", "Al", "Al", "Al", "Al", "Al", "Al", "Al", "Al", "Al", "Al", "Al", "Al", "Al", "Al", "Sc", "Sc", "Sc", "Sc", "Al", "Al", "Al", "Al", "Al", "Al", "Al", "Al", "Al", "Al", "Al", "Al", "Sc", "Sc", "Sc", "Sc", "Al", "Al", "Al", "Al", "Al", "Al", "Al", "Al", "Al", "Al", "Al", "Al", "Sc", "Sc", "Sc", "Sc", "Al", "Al", "Al", "Al", "Al", "Al", "Al", "Al", "Al", "Al", "Al", "Al", "Sc", "Sc", "Sc", "Sc"], "positions_angstrom": [[-4.647, -6.26, 5.5], [-6.196, -3.577, 5.5], [-7.746, -0.893, 5.5], [-9.296, 1.791, 5.5], [-1.548, -6.26, 5.5], [-3.098, -3.577, 5.5], [-4.647, -0.893, 5.5], [-3.098, -8.944, 5.5], [1.551, -6.26, 5.5], [0.001, -3.577, 5.5], [-1.548, -0.893, 5.5], [0.001, -8.944, 5.5], [-7.746, -6.26, 5.5], [-4.647, -8.05, 6.677], [-6.197, -5.366, 6.677], [-7.746, -2.682, 6.677], [-9.296, 0.002, 6.677], [-1.548, -8.05, 6.677], [-3.098, -5.366, 6.677], [-4.647, -2.682, 6.677], [-6.197, 0.002, 6.677], [1.55, -8.05, 6.677], [0.001, -5.366, 6.677], [-1.548, -2.682, 6.677], [-3.098, 0.002, 6.677], [-7.746, -8.05, 6.677], [-3.098, -7.155, 7.939], [-4.648, -4.471, 7.939], [-6.198, -1.787, 7.939], [-7.747, 0.896, 7.939], [0.0, -7.155, 7.939], [-1.549, -4.471, 7.939], [-3.098, -1.787, 7.939], [-4.648, 0.896, 7.939], [-7.747, -4.471, 7.939], [-9.296, -1.787, 7.939], [0.0, -1.787, 7.939], [1.55, -9.839, 7.939], [-6.198, -7.155, 7.939], [-4.648, -6.262, 10.19], [-6.198, -3.578, 10.19], [-7.747, -0.895, 10.19], [-9.297, 1.789, 10.19], [-1.55, -6.262, 10.19], [-3.099, -3.578, 10.19], [-4.648, -0.895, 10.19], [-3.099, -8.946, 10.19], [1.55, -6.262, 10.19], [-0.0, -3.578, 10.19], [-1.55, -0.895, 10.19], [-0.0, -8.946, 10.19], [-7.747, -6.262, 10.19], [-3.115, -7.136, 12.436], [-4.659, -4.464, 12.454], [-6.189, -1.783, 12.454], [-7.742, 0.902, 12.444], [-0.002, -7.155, 12.418], [-1.555, -4.468, 12.437], [-3.103, -1.799, 12.454], [-4.652, 0.892, 12.437], [-7.745, -4.47, 12.437], [-9.275, -1.784, 12.435], [-0.0, -1.796, 12.443], [1.538, -9.86, 12.435], [-6.208, -7.152, 12.443], [-4.663, -8.027, 13.685], [-6.22, -5.37, 13.704], [-7.739, -2.668, 13.698], [-9.273, 0.002, 13.684], [-1.558, -8.032, 13.654], [-3.118, -5.362, 13.699], [-4.651, -2.681, 13.724], [-6.195, 0.022, 13.704], [1.535, -8.063, 13.655], [0.016, -5.368, 13.654], [-1.537, -2.696, 13.703], [-3.096, -0.014, 13.698], [-10.862, 2.665, 13.684], [-4.68, -6.24, 14.966], [-6.216, -3.588, 14.94], [-7.715, -0.877, 14.965], [-9.297, 1.792, 14.933], [-1.53, -6.24, 14.906], [-3.082, -3.586, 14.939], [-4.651, -0.873, 14.941], [-3.101, -8.885, 14.909], [1.558, -6.286, 14.906], [0.053, -3.604, 14.908], [-1.553, -0.93, 14.964], [-0.028, -8.938, 14.907], [-7.799, -6.292, 14.908], [-3.052, -6.898, 17.127], [-4.714, -4.398, 17.174], [-6.1, -1.775, 17.175], [-7.682, 1.228, 17.157], [-0.001, -7.158, 17.11], [-1.304, -4.496, 17.132], [-3.123, -1.881, 17.175], [-4.749, 1.12, 17.135], [-7.892, -4.671, 17.133], [-9.103, -1.956, 17.126], [0.24, -2.007, 17.156], [1.307, -9.931, 17.127], [-6.511, -7.255, 17.156], [-16.606, -4.702, 19.654], [-18.282, 0.711, 19.509], [-11.174, -6.04, 19.436], [-12.837, -0.609, 19.492], [-17.363, -1.993, 19.497], [-19.019, 3.316, 19.658], [-12.05, -3.399, 19.43], [-13.496, 2.064, 19.51], [-14.72, -2.757, 19.512], [-16.298, 2.619, 19.498], [-9.327, -3.96, 19.433], [-10.87, 1.403, 19.654], [-8.43, -6.621, 19.65], [-10.194, -1.29, 19.648], [-13.928, -5.484, 19.651], [-15.5, 0.007, 19.683], [-12.016, 2.486, 21.998], [-10.476, -2.908, 21.975], [-17.436, 3.777, 21.992], [-15.879, -1.57, 22.004], [-9.688, -5.57, 21.974], [-11.264, -0.2, 21.99], [-15.092, -4.25, 21.997], [-16.674, 1.124, 22.002], [-6.95, -6.243, 21.993], [-8.542, -0.902, 21.999], [-12.387, -4.924, 21.977], [-13.944, 0.462, 22.006], [-14.725, 3.135, 21.948], [-13.176, -2.229, 21.946], [-9.302, 1.796, 22.041], [-7.751, -3.571, 21.947], [-8.138, -5.138, 24.384], [-9.688, 0.23, 24.384], [-13.562, -3.796, 24.384], [-15.111, 1.572, 24.384], [-7.364, -7.821, 24.384], [-8.913, -2.454, 24.384], [-12.787, -6.479, 24.384], [-14.336, -1.112, 24.384], [-10.075, -7.15, 24.384], [-11.625, -1.783, 24.384], [-15.498, -5.808, 24.384], [-17.048, -0.441, 24.384], [-16.273, -3.125, 24.384], [-17.823, 2.243, 24.384], [-10.85, -4.467, 24.384], [-12.399, 0.901, 24.384], [-16.66, -4.69, 26.74], [-18.21, 0.677, 26.74], [-11.237, -6.032, 26.74], [-12.787, -0.665, 26.74], [-17.435, -2.006, 26.74], [-18.985, 3.361, 26.74], [-12.012, -3.348, 26.74], [-13.562, 2.019, 26.74], [-14.724, -2.677, 26.74], [-16.273, 2.69, 26.74], [-9.3, -4.019, 26.74], [-10.85, 1.348, 26.74], [-8.526, -6.703, 26.74], [-10.075, -1.336, 26.74], [-13.949, -5.361, 26.74], [-15.498, 0.006, 26.74]]}, "structure_relaxed_by_DFT": {"cell_angstrom": [[-10.846, 2.684, 0.0], [3.099, -10.735, 0.0], [0.0, 0.0, 32.24]], "elements": ["Nb", "Nb", "Nb", "Nb", "Nb", "Nb", "Nb", "Nb", "Nb", "Nb", "Nb", "Nb", "Nb", "C", "C", "C", "C", "C", "C", "C", "C", "C", "C", "C", "C", "C", "Nb", "Nb", "Nb", "Nb", "Nb", "Nb", "Nb", "Nb", "Nb", "Nb", "Nb", "Nb", "Nb", "Al", "Al", "Al", "Al", "Al", "Al", "Al", "Al", "Al", "Al", "Al", "Al", "Al", "Nb", "Nb", "Nb", "Nb", "Nb", "Nb", "Nb", "Nb", "Nb", "Nb", "Nb", "Nb", "Nb", "C", "C", "C", "C", "C", "C", "C", "C", "C", "C", "C", "C", "C", "Nb", "Nb", "Nb", "Nb", "Nb", "Nb", "Nb", "Nb", "Nb", "Nb", "Nb", "Nb", "Nb", "Al", "Al", "Al", "Al", "Al", "Al", "Al", "Al", "Al", "Al", "Al", "Al", "Al", "Al", "Al", "Al", "Al", "Al", "Al", "Al", "Al", "Al", "Al", "Al", "Al", "Sc", "Sc", "Sc", "Sc", "Al", "Al", "Al", "Al", "Al", "Al", "Al", "Al", "Al", "Al", "Al", "Al", "Sc", "Sc", "Sc", "Sc", "Al", "Al", "Al", "Al", "Al", "Al", "Al", "Al", "Al", "Al", "Al", "Al", "Sc", "Sc", "Sc", "Sc", "Al", "Al", "Al", "Al", "Al", "Al", "Al", "Al", "Al", "Al", "Al", "Al", "Sc", "Sc", "Sc", "Sc"], "positions_angstrom": [[-4.647, -6.26, 5.5], [-6.196, -3.577, 5.5], [-7.746, -0.893, 5.5], [-9.296, 1.791, 5.5], [-1.548, -6.26, 5.5], [-3.098, -3.577, 5.5], [-4.647, -0.893, 5.5], [-3.098, -8.944, 5.5], [1.551, -6.26, 5.5], [0.001, -3.577, 5.5], [-1.548, -0.893, 5.5], [0.001, -8.944, 5.5], [-7.746, -6.26, 5.5], [-4.647, -8.05, 6.677], [-6.197, -5.366, 6.677], [-7.746, -2.682, 6.677], [-9.296, 0.002, 6.677], [-1.548, -8.05, 6.677], [-3.098, -5.366, 6.677], [-4.647, -2.682, 6.677], [-6.197, 0.002, 6.677], [1.55, -8.05, 6.677], [0.001, -5.366, 6.677], [-1.548, -2.682, 6.677], [-3.098, 0.002, 6.677], [-7.746, -8.05, 6.677], [-3.098, -7.155, 7.939], [-4.648, -4.471, 7.939], [-6.198, -1.787, 7.939], [-7.747, 0.896, 7.939], [0.0, -7.155, 7.939], [-1.549, -4.471, 7.939], [-3.098, -1.787, 7.939], [-4.648, 0.896, 7.939], [-7.747, -4.471, 7.939], [-9.296, -1.787, 7.939], [0.0, -1.787, 7.939], [1.55, -9.839, 7.939], [-6.198, -7.155, 7.939], [-4.648, -6.262, 10.19], [-6.198, -3.578, 10.19], [-7.747, -0.895, 10.19], [-9.297, 1.789, 10.19], [-1.55, -6.262, 10.19], [-3.099, -3.578, 10.19], [-4.648, -0.895, 10.19], [-3.099, -8.946, 10.19], [1.55, -6.262, 10.19], [0.0, -3.578, 10.19], [-1.55, -0.895, 10.19], [0.0, -8.946, 10.19], [-7.747, -6.262, 10.19], [-3.112, -7.143, 12.417], [-4.66, -4.47, 12.432], [-6.19, -1.778, 12.432], [-7.741, 0.906, 12.424], [0.0, -7.155, 12.407], [-1.549, -4.474, 12.419], [-3.094, -1.799, 12.432], [-4.646, 0.898, 12.42], [-7.75, -4.47, 12.419], [-9.279, -1.782, 12.417], [0.006, -1.798, 12.424], [1.546, -9.857, 12.417], [-6.21, -7.155, 12.424], [-4.66, -8.028, 13.668], [-6.232, -5.368, 13.681], [-7.741, -2.669, 13.679], [-9.272, 0.001, 13.669], [-1.551, -8.031, 13.645], [-3.113, -5.368, 13.679], [-4.648, -2.682, 13.701], [-6.182, 0.032, 13.682], [1.535, -8.061, 13.645], [0.018, -5.373, 13.645], [-1.53, -2.711, 13.682], [-3.09, -0.011, 13.679], [-10.859, 2.664, 13.668], [-4.694, -6.238, 14.939], [-6.22, -3.587, 14.922], [-7.705, -0.864, 14.94], [-9.296, 1.791, 14.917], [-1.538, -6.237, 14.898], [-3.078, -3.592, 14.923], [-4.645, -0.868, 14.922], [-3.1, -8.878, 14.904], [1.564, -6.281, 14.898], [0.058, -3.608, 14.904], [-1.545, -0.944, 14.94], [-0.025, -8.947, 14.898], [-7.803, -6.294, 14.904], [-3.128, -6.837, 17.131], [-4.746, -4.423, 17.164], [-6.113, -1.724, 17.163], [-7.696, 1.179, 17.152], [0.0, -7.156, 17.094], [-1.307, -4.486, 17.136], [-3.09, -1.895, 17.164], [-4.756, 1.114, 17.136], [-7.88, -4.671, 17.135], [-9.011, -1.919, 17.131], [0.224, -1.973, 17.153], [1.291, -10.019, 17.131], [-6.47, -7.256, 17.153], [-16.598, -4.711, 19.675], [-18.271, 0.702, 19.538], [-11.179, -6.048, 19.433], [-12.832, -0.616, 19.533], [-17.367, -1.994, 19.533], [-19.033, 3.316, 19.674], [-12.052, -3.394, 19.432], [-13.507, 2.058, 19.538], [-14.715, -2.746, 19.539], [-16.294, 2.623, 19.533], [-9.317, -3.963, 19.431], [-10.864, 1.41, 19.674], [-8.423, -6.626, 19.628], [-10.194, -1.288, 19.629], [-13.931, -5.491, 19.628], [-15.498, 0.005, 19.67], [-12.015, 2.491, 22.002], [-10.476, -2.909, 21.968], [-17.434, 3.778, 21.993], [-15.878, -1.563, 22.01], [-9.687, -5.571, 21.968], [-11.263, -0.204, 21.993], [-15.087, -4.254, 22.002], [-16.667, 1.118, 22.01], [-6.951, -6.241, 21.993], [-8.546, -0.905, 22.002], [-12.388, -4.923, 21.968], [-13.95, 0.462, 22.01], [-14.725, 3.137, 21.944], [-13.173, -2.23, 21.945], [-9.3, 1.794, 22.026], [-7.751, -3.575, 21.944], [-8.139, -5.138, 24.382], [-9.688, 0.23, 24.382], [-13.562, -3.796, 24.382], [-15.111, 1.571, 24.382], [-7.364, -7.822, 24.382], [-8.913, -2.454, 24.382], [-12.787, -6.48, 24.382], [-14.336, -1.112, 24.382], [-10.075, -7.151, 24.382], [-11.625, -1.783, 24.382], [-15.498, -5.809, 24.382], [-17.048, -0.441, 24.382], [-16.273, -3.125, 24.382], [-17.823, 2.242, 24.382], [-10.85, -4.467, 24.382], [-12.4, 0.9, 24.382], [-16.661, -4.691, 26.737], [-18.21, 0.677, 26.737], [-11.237, -6.033, 26.737], [-12.787, -0.665, 26.737], [-17.435, -2.007, 26.737], [-18.985, 3.361, 26.737], [-12.012, -3.349, 26.737], [-13.562, 2.019, 26.737], [-14.724, -2.678, 26.737], [-16.273, 2.69, 26.737], [-9.3, -4.02, 26.737], [-10.85, 1.348, 26.737], [-8.526, -6.704, 26.737], [-10.075, -1.336, 26.737], [-13.949, -5.362, 26.737], [-15.498, 0.006, 26.737]]}, "run_times": ["search of a film's placings with PET-MAD (168 atoms): 99 s on 16 vCPUs (Intel Xeon).", "r²SCAN+rVV10 relaxation of a slab, 5 runs (64 to 168 atoms): 86 to 399 s each on 16 vCPUs (AMD EPYC, Intel Xeon)."]}